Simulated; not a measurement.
{"formula": "Ag2GeO3", "space_group": "P2_12_12_1", "property": "point defect", "of": {"defect": "Ag vacancy", "site": ["Ag", "4a", 0.0174, 0.1039, 0.2729]}, "method": {"name": "r²SCAN supercell at one k-point, searched from several starting structures in PBEsol, corrected for its size, and set against HSE06's band edges", "program": "VASP 6.6.1, with our DFT code for the band edges and the permittivity, and pydefect 0.10.1 for the correction", "known_error": "This sort of defect wasn't checked systematically, but donors' levels deeper than 0.1 eV were 0.4 eV from measured ones on average, and anion vacancies' 0.6 eV; formation energies were 0.5 eV off for Schottky and Frenkel pairs, nearly all in halides, and a like calculation of neutral oxygen vacancies was 0.8 eV off."}, "notes": ["The remaining notes are on the crystal's structure and ground state.", "r²SCAN puts Cu's and Ag's filled d levels too high, so such a compound's gap is typically 0.8 to 1.5 eV too narrow, and can close."], "caution": "Some of these results are doubtful; see the notes after them.", "values": {"host_band_gap_eV": 1.31, "stable_charges": [0, -1], "transition_levels": [{"charges": "0/-1", "above_valence_band_eV": 0.15, "below_conduction_band_eV": 1.16, "kind": "probably a shallow acceptor"}], "formation_energy_with_fermi_level_at_valence_band_top_eV": {"0": 1.58, "-1": 1.73}, "formation_energy_with_fermi_level_in_mid_gap_eV": 1.07, "growth_for_these_energies": {"chemical_potentials_from_elements_at_0_K_eV": {"Ag": -0.06}, "in_equilibrium_with": ["the phases into which the crystal would decompose, in its place", "solid GeO₂ from the Materials Project", "solid Ag₅GeO₄ from the Materials Project"]}, "unpaired_electrons": {"0": 1, "-1": 0}}, "structure": {"cell": {"a": 4.655, "b": 6.985, "c": 10.569}, "sites": [["Ag", "4a", 0.0174, 0.1039, 0.2729], ["Ag", "4a", 0.0905, 0.1292, 0.6245], ["Ge", "4a", 0.019, 0.6319, 0.5646], ["O", "4a", 0.1516, 0.9154, 0.959], ["O", "4a", 0.1945, 0.6436, 0.7107], ["O", "4a", 0.2279, 0.3282, 0.9404]], "relaxed_in": "r²SCAN", "starting_structure": "a calculated one from the Materials Project"}, "ground_state": {"method": "r²SCAN", "program": "our DFT code", "energy_above_hull_meV_per_atom": 15, "magnetic_order": "none"}, "notes_on_the_results": {"notes": ["Charges from +1 to −1 were calculated, in a supercell of 96 atoms whose images lie 11.6 Å apart. There, at one mean-value k-point, away from Γ, VASP relaxed twelve defect structures with PBEsol, and then, with r²SCAN, the best at each charge that the defect held. A relaxation stops, often at its first step in the second functional, once it is predicted to gain under 4 meV more in the first or 8 meV in the second, and that gain is counted. One that runs out of steps may have up to 50 meV left. The size correction (after Kumagai and Oba) uses a static permittivity of 9.2 to 9.7 by axis, from our DFT code's perturbation theory with r²SCAN. That functional gives this crystal a direct gap of only 0.51 eV, so the permittivity is a rough one, from a coarse k-mesh that avoids the points of high symmetry. Of two sites it is on the one that is lowest at a charge of −1, by 0.37 eV in PBEsol. Its other charges were started only there, and on another site its levels may differ.", "Aligned by the mean electrostatic potential, HSE06's valence-band top lies 0.71 eV below r²SCAN's, and its conduction-band bottom 0.19 eV above r²SCAN's, whose gap is 0.41 eV with the supercell's settings. Unless it is said below, a deep level stays put while those edges move, so its depth changes by that edge's shift.", "At a charge of 0 the hole has a wide orbital made of the band's own states, so that hole's energy is counted from the valence-band top, and moves with it from r²SCAN to HSE06.", "At a charge of −1, its 4 nearest O (at first 2.30 to 2.67 Å away) move about 0.1 Å outwards. At a charge of 0, with one unpaired electron, its 4 nearest O (at first 2.30 to 2.67 Å away) move about 0.1 Å outwards.", "By these energies the crystal can't form from O₂ at 1000 K and 1 bar (−1.10 eV for O), so, of the growths that its competing phases allow, the one that needs the least of that gas is taken, whether or not it is the best. These energies put the crystal 15 meV per atom above its competing phases of other formulas, which is within the functional's error, so it is taken as level with them, which narrows the chemical potentials' range or fixes them.", "The following capture's numbers are only for information, and aren't settled, since a carrier has a wide orbital, which so small a cell confines. At a charge of 0 the defect can capture an electron from the conduction-band bottom, which frees 1.16 eV. The atoms then move, by 0.9 amu^½ Å in mass-weighted distance, and give 0.16 eV to phonons, so the emission peaks at 1.00 eV. Of that relaxation, 0.12 eV is the correction for the cell's size, mostly for the ions' polarisation beyond it. The motion and its forces are only those within the cell. They relax too little within the cell for the phonons' energy to be told from noise, but by a classical estimate the band is 0.21 eV wide at half its height at 300 K. As it came, that energy is 55 meV, for a Huang–Rhys factor of 2.9, which is only for information. The two states' parabolas cross 1.6 eV up, which is the classical barrier to capture without light. Any error in HSE06's gap passes into these energies.", "With the Fermi level at the valence-band top, the formation energy is 1.77 eV at a charge of +1. By these runs that charge is never stable, and in a larger cell the defect may not keep it.", "The level (0/−1) is probably shallow, since nearly all of its depth is the correction for the cell's size."]}, "run_times": {"this_property": ["Our DFT code, r²SCAN single point (24 atoms, 36 k-points): 24 s on 4 vCPUs (AMD EPYC).", "Our DFT code, HSE06 single point with band energies (24 atoms, 64 k-points, bands at 1 k-point): 2.7 min on 32 vCPUs (AMD EPYC).", "Our DFT code, r²SCAN single point with band energies (24 atoms, 64 k-points, bands at 4 k-points): 1.7 min on 4 vCPUs (Intel Xeon).", "Our DFT code, r²SCAN DFPT permittivity and Born charges with their ground state (24 atoms, 30 k-points): 5.7 min on 16 vCPUs (AMD EPYC).", "Our DFT code, r²SCAN DFPT Γ-point phonons with their ground state (24 atoms, 30 k-points): 79 min on 16 vCPUs (AMD EPYC).", "pydefect, finite-size charge corrections, 14 runs: 2 to 3 s each on 4 vCPUs (AMD EPYC), summing to 29 s.", "Its runs, timed or not, include those on the perfect crystal, and any on an element, but not those behind its hull of competing phases."]}}